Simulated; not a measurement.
{"fragment": "Si2Cl6", "formula": "Si2Cl6", "covered_by": "Co*, 6 in the cell, or 5.4 a nm²", "face": "CoSi₂(111)", "about": "Part of a network of reactions for the thermal atomic layer deposition of CoSi2 on itself. The slab was cut from the crystal at rev-vdW-DF2's lattice (a = 5.349 Å), and is 10.7 Å thick, with its lowest 50% of atoms held and Si outermost. In rev-vdW-DF2 it had the lowest surface energy of 18 endings of 9 low-index faces that aren't polar, each in its smallest cell, at chemical potentials midway between those of the film's equilibria with its two neighbouring solids. In rev-vdW-DF2's tests of this slab with Cl, CO and an adatom, a finer k-mesh than the energies' moved an energy of adsorption by up to 0.02 eV (1.6%), a wider cell (where the site was the same) by 0.01 eV (1.2%), and more held layers by 0.09 eV (7.5%), where the percentages are of those energies' mean size.", "method": "Plane-wave PAW DFT in our DFT code. rev-vdW-DF2 made the structures and vibrations, from starts that learned potentials proposed, and r²SCAN+rVV10, optB88-vdW and RPBE are single points on those structures. optB88-vdW is close kin to rev-vdW-DF2, so their agreement shows little. RPBE has no dispersion, so it binds large fragments too weakly, to the slab and to each other. A star marks what is adsorbed. Energies are electronic, with no zero-point energy unless they say so. PET-MAD ran with D3 dispersion. The slab is Co36Si72, with its lowest 54 atoms held, in a cell of 1.12 nm² by 30 Å, with a dipole correction. Its k-mesh is 2×2 shifted for structures and 3×3 shifted for energies, which are extrapolated from a Gaussian smearing of 0.2 eV. Each energy had a search for lower electronic states. rev-vdW-DF2's also tested for a magnet, and the other methods have spin only where it found one. But r²SCAN+rVV10, which favours magnets, was tried with spin on this layer in any case. In a bond or a structure the slab's atoms are marked (s) and the layer's (l), and z is from the slab's highest atom under the layer alone. Atoms count as bonded within 1.22 times the sum of their covalent radii plus 0.1 Å, and hollows of different stacking aren't told apart. Wavenumbers are with the slab held still, so by the reduced mass the stretch of a bond to one of its atoms is too low, by up to about half where that atom is much the lighter. The layer is held still too, so the stretch of a heavy atom's bond to one of its light atoms can be several times too low. The layer serves as the surface. Its atoms stay near their places in the lowest arrangement found in which all touch the slab, and none of the slab's moves by over about 1.8 Å. Each energy is taken against that layer alone. Whatever the equation names is added to the whole layer. Whether such a layer would form, or last at a process's temperature, isn't tested here.", "the_layer_alone_in_rev-vdW-DF2": {"copies_by_their_bonds": {"Co to 3 Co and 4 Si": 6}}, "known_errors": ["Against 9 binding energies of H, O and small molecules on Ru, Rh and Ir, derived from measurements, the mean absolute error was 0.33 eV (29% of the mean size) in rev-vdW-DF2, 0.49 (43%) in r²SCAN+rVV10, 0.33 (29%) in optB88-vdW and 0.29 (25%) in RPBE. In rev-vdW-DF2, all of them were too strong. RPBE's error is mostly that of NH₃ and two alkanes, which it binds too weakly or not at all. In rev-vdW-DF2, 7 differences between them of over 0.2 eV (0.61 on average) were 25% off, and 100% had the right sign. So rev-vdW-DF2 missed our pass mark (0.2 eV and 25%, with differences under 50% off and 85% right in sign). Trends between faces are barely tested. No measured case had a halogen, a precursor or a large ligand, or was on Mo or a compound.", "That check is of clean faces. Among spectators only two values were checked, water's binding among O on Ru and CO's barrier to burning among O on Rh (with 0.44 of a layer, against the measured 0.5), and the mean absolute error was 0.18 eV (20% of the mean size) in rev-vdW-DF2, 0.33 (37%) in r²SCAN+rVV10, 0.18 (21%) in optB88-vdW and 0.27 (30%) in RPBE. These are too few for a pass.", "A lower arrangement may exist. A fragment that is no step's reactant has seldom had such a start.", "Of 161 random states and tops on covered faces, a search twice as long from another seed found one lower by over 0.1 eV for 29 (18%), by 1.12 eV at most, and only a higher one for 25. It found one for 1 of the 2 that had none.", "In 14 random cases with no spin in the narrower cells, VASP's r²SCAN+rVV10 gave the saddles' heights over their two ends within 0.008 eV of this program's on average (1.0% of their mean size), and 0.04 eV at worst."], "search": "The learned potential PET-MAD relaxed 112 starts, and then 96 changes to the lowest. The starts brought the free molecule down onto the layer, so a lower form may lie behind a barrier. Another learned potential relaxed the lowest again, with more starts. DFT relaxed 5 of the proposed structures.", "reaction": "Si2Cl6(g) → Si2Cl6*", "its_energy_eV": {"covered": {"rev-vdW-DF2": -1.16, "r²SCAN+rVV10": -1.1, "optB88-vdW": -1.23, "RPBE": 0.33, "range": "1.56 eV, 163% of their mean size (0.13 eV without RPBE)", "signs": "differ, but only by RPBE's"}, "clean": {"rev-vdW-DF2": -0.49, "r²SCAN+rVV10": -0.51, "optB88-vdW": -0.65, "RPBE": 0.37}}, "rise_from_the_clean_face_eV": {"rev-vdW-DF2": -0.67, "r²SCAN+rVV10": -0.59, "optB88-vdW": -0.58, "RPBE": -0.04, "range": "0.63 eV, 134% of their mean size (0.09 eV without RPBE)", "signs": "agree"}, "in_rev-vdW-DF2": {"bonded": "Cl to 1 Co (×3)", "bonded_on_the_clean_face": "no bond to the slab", "bonds_to_the_slab_Å": {"Cl3–Co(l)": [2.34], "Cl7–Co(l)": [2.34], "Cl8–Co(l)": [2.39]}, "own_bonds_Å": {"Cl1–Si2": 2.04, "Si2–Cl3": 2.08, "Si2–Cl4": 2.05, "Si2–Si5": 2.36, "Si5–Cl6": 2.05, "Si5–Cl7": 2.08, "Si5–Cl8": 2.1}, "bader_charge_e": -0.13, "bader_charges_e": {"Cl1": -0.72, "Si2": 2.13, "Cl3": -0.72, "Cl4": -0.71, "Si5": 2.03, "Cl6": -0.71, "Cl7": -0.71, "Cl8": -0.71}, "work_function_eV": {"the_layer_alone": 4.79, "with_it": 4.12}, "wavenumbers_cm-1": "22 30 36 51 68 71 79 86 90 119 126 145 170 188 190 197 205 296 403 495 527 532 564 569", "structure_Å": "Cl1 0.00 0.00 3.43; Si2 -0.74 1.85 3.88; Cl3 -2.35 2.30 2.65; Cl4 -1.42 1.86 5.81; Si5 0.95 3.49 3.66; Cl6 1.61 4.03 5.52; Cl7 2.58 2.67 2.64; Cl8 0.27 5.25 2.75; Co(l) -1.81 2.17 0.37; Co(l) 2.14 2.18 0.39; Co(l) 0.17 5.40 0.37"}, "notes": ["Si2Cl6* is bound differently on the clean face (no bond to the slab), so the two faces' values are of unlike states."], "doubts": ["Some of these results are doubtful; see the notes after them."], "notes_on_the_results": {"doubts": ["Si2Cl6* has a moment in r²SCAN+rVV10 that differs from rev-vdW-DF2's by over 2 μB, so that energy may include the slab's own magnetism.", "The layer alone has a moment in r²SCAN+rVV10 that differs from rev-vdW-DF2's by over 2 μB, so that energy may include the slab's own magnetism."]}, "run_times": ["a search for a fragment's layers with the learned potential PET-MAD (134 atoms): 1,951 s on 16 vCPUs (AMD EPYC).", "anneals by molecular dynamics, and relaxations with a learned potential, and not DFT (114 atoms): 98 s on one shared H100.", "relaxations with a learned potential, and not DFT, 2 runs (114 to 122 atoms): 1 to 17 s each on one shared H100.", "rev-vdW-DF2 relaxation of a slab in our DFT code, 9 runs (114 to 122 atoms): 121 to 441 s each on 16 vCPUs (AMD EPYC, Intel Xeon).", "rev-vdW-DF2 single point on a slab in our DFT code, with a search for lower electronic states, 4 runs (114 to 122 atoms): 42 to 1,021 s each on 16 vCPUs (AMD EPYC, Intel Xeon).", "a search for a fragment's poses with the learned potential PET-MAD (122 atoms): 1,405 s on 16 vCPUs (Intel Xeon).", "r²SCAN+rVV10 single point on a slab in our DFT code, with a search for lower electronic states, 2 runs (114 to 122 atoms): 181 to 282 s each on 16 vCPUs (AMD EPYC, Intel Xeon).", "optB88-vdW single point on a slab in our DFT code, with a search for lower electronic states, 2 runs (114 to 122 atoms): 183 to 215 s each on 16 vCPUs (Intel Xeon).", "RPBE single point on a slab in our DFT code, with a search for lower electronic states, 2 runs (114 to 122 atoms): 46 to 94 s each on 16 vCPUs (AMD EPYC, Intel Xeon).", "r²SCAN+rVV10 single point on a slab in our DFT code, with a search for lower electronic states, 2 runs (114 to 122 atoms): 613 to 1,239 s each on 32 vCPUs (Intel Xeon).", "rev-vdW-DF2 force constants of an adsorbate by finite differences in our DFT code, 2 runs (122 atoms): 505 to 1,321 s each on 16 vCPUs (AMD EPYC, Intel Xeon)."]}